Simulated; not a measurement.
{"formula": "LaNb2Fe9", "space_group": "R-3m", "property": "relaxed structure and formation energy", "method": {"name": "r²SCAN", "program": "dft", "known_error": "On magnetic metals in our tests, it missed measured formation enthalpies by 0.08 eV per atom and volumes by 2% on average. Its competing phases and elements may have used any of our builds. Put on one zero, their energies agreed within 0.13 meV per atom in nine of ten, but about one magnetic run in fifty ended in another state."}, "notes": ["A learned potential took the relaxation's first steps, and DFT finished it. No distortion of lower symmetry was looked for, except any that an order of spins or orbitals brings, so the crystal may be unstable against one.", "The hull is built from a list of measured and predicted phases of these elements, in the same method. Most of those were relaxed by a learned potential and then loosely by DFT, which in a few left the potential's cell as it was.", "In our tests the cohesive energies of 22 transition metals missed by 0.4 eV per atom on average, and a compound carries its elements' errors in proportion.", "The states at the Fermi level are averaged over about 0.1 eV.", "A label such as Fe1 counts that element's sites, in the structure's order.", "Our list of phases has no other structure of this formula, so none was compared.", "r²SCAN puts the magnetic metals Cr, Fe and Co too low in energy beside many of their compounds, so one that has been made can seem unstable, most of all where that element is among its competing phases. In our tests, the formation energies of CoSb, Co₂P, Zr₂Co, HfCo₂, FeGe, FeSi and Cr₃Si lay about 0.1 to 0.2 eV per atom above measured ones, but those of Pt's alloys with Cr or Fe (CrPt₃, FePt, FePt₃ and Fe₃Pt) lay about as far below.", "r²SCAN can give a metal moments that are too large, or that the real one lacks, and can choose the wrong order."], "structure": {"cell": {"a": 5.002, "c": 24.008}, "sites": [["La", "3a", 0, 0, 0], ["Nb", "6c", 0, 0, 0.145], ["Fe", "3b", 0, 0, 0.5], ["Fe", "6c", 0, 0, 0.333], ["Fe", "18h", 0.1656, 0.8344, 0.2462]], "relaxed_in": "r²SCAN", "before_relaxation": {"source": "a guess, made by putting other elements into a known structure and scaling its cell", "space_group": "R-3m", "cell": {"a": 4.934, "c": 23.65}, "sites": [["La", "3a", 0, 0, 0], ["Nb", "6c", 0, 0, 0.1438], ["Fe", "3b", 0, 0, 0.5], ["Fe", "6c", 0, 0, 0.3333], ["Fe", "18h", 0.165, 0.835, 0.247]]}}, "values": {"formation_energy_eV_per_atom": 0.066, "energy_above_hull_meV_per_atom": 85, "cohesive_energy_eV_per_atom": 4.83, "band_gap_eV": 0.0, "states_at_fermi_level_per_eV_per_atom": 0.75, "unenhanced_sommerfeld_coefficient_mJ_per_K2_per_mol_of_atoms": 1.78, "density_g_per_cm3": 7.92, "volume_Å3_per_atom": 14.45, "magnetic_order": "ferrimagnetic", "kind_of_order_is_decided_in_this_method": true, "net_moment_μB_per_formula_unit": 18.67, "dimensions_of_bonding": 3, "is_polar": false, "nearest_neighbours_Å": {"Fe–Fe": 2.4, "Nb–Fe": 2.82, "La–Fe": 2.89}, "neighbours": {"La": "18 Fe (6 at 2.89 and 12 at 3.26 Å) and 2 Nb at 3.48 Å", "Nb": "12 Fe (3 at 2.82, 6 at 2.86 and 3 at 2.93 Å), 3 Nb at 3.07 Å and 1 La at 3.48 Å", "Fe1": "6 Fe at 2.40 Å and 6 Nb at 2.93 Å [icosahedron]", "Fe2": "9 Fe (3 at 2.53, 3 at 2.55 and 3 at 2.89 Å) and 3 La at 2.89 Å", "Fe3": "7 Fe at 2.40 to 2.55 Å, 3 Nb (1 at 2.82 and 2 at 2.86 Å) and 2 La at 3.26 Å [icosahedron]"}, "lowest_mixture_of_other_formulas": [{"formula": "NbFe5", "space_group": "F-43m", "share_of_atoms": 0.87, "formation_energy_eV_per_atom": -0.019, "structure_is_from": "Alexandria"}, {"formula": "La", "share_of_atoms": 0.083}, {"formula": "Nb6Fe7", "space_group": "R-3m", "share_of_atoms": 0.047, "formation_energy_eV_per_atom": -0.033, "structure_is_from": "the Materials Project"}], "energy_above_that_mixture_meV_per_atom": 85}, "notes_on_the_results": {"notes": ["The formation energy is relative to double hcp La, bcc Nb and ferromagnetic bcc Fe."]}, "run_times": {"relaxation_and_ground_state": ["The learned potential PET-OMat, first guess at the structure, which DFT may not use (12 atoms): 9 s on 4 vCPUs (AMD EPYC).", "r²SCAN single point, 3 runs (12 atoms, spin-polarised): from 31 s to 54 s (both of those: 196 k-points, light settings) on 4 vCPUs (AMD EPYC), summing to 2.0 min.", "r²SCAN relaxation, 3 runs (spin-polarised): from 19 s (12 atoms, 256 k-points, 8 steps) to 32 s (24 atoms, 128 k-points, 5 steps) on 16 vCPUs (AMD EPYC), summing to 71 s.", "r²SCAN single point, 14 runs (12 atoms, light settings): from 14 s (196 k-points) to 41 s (196 k-points, spin-polarised) on 4 vCPUs (AMD EPYC), summing to 5.8 min.", "r²SCAN single point, 10 runs (spin-polarised): from 12 s (24 atoms, 98 k-points, light settings) to 35 s (24 atoms, 256 k-points) on 16 vCPUs (AMD EPYC), summing to 3.5 min.", "r²SCAN single point with band energies (12 atoms, 512 k-points, bands at 150 k-points, spin-polarised): 26 s on 16 vCPUs (AMD EPYC).", "Together these used 1.9 vCPU-hours."]}}